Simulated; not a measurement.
{"material": "amorphous SiO₂/largely crystalline HfO₂ with an oxide layer of 75% Po and 25% In", "family": "dipole layers between amorphous silica and largely crystalline hafnia", "design": {"dopant": "Po", "codopant": "In", "share": 25}, "added_cations_1e14_per_cm2": {"In": 1.81, "Po": 5.44}, "method": "Learned potentials made this structure. NEP89 quenched the two films, and PET-MAD relaxed them, and then, with every mass set to 25 u, melted the middle of the stack at 5000 K, held it at 3200 K for 4.5 ps, cooled it to 1400 K in 9 ps and then to 100 K, and relaxed it. r²SCAN at 500 eV (PAW, Γ point, dipole correction) then relaxed it for up to 12 steps, towards 0.12 eV/Å. Atoms tagged 0 stayed where the potentials put them, and those tagged 2 moved as one body. The undoped stacks' and crystalline oxides' values were calculated beforehand in the DFT code, with the same PAW files. A threshold shift is the vacuum step of a blank, which is the same stack with a layer of HfO₂, less this stack's.", "check_against_measurements": "This method missed its check: for six elements, differences between mean shifts were 0.32 V off, where 0.25 was allowed and predicting no change gives 0.44. That supports a large change's direction, and not its size. The other quantities are unchecked. No measured shift was compared for In. No measured shift was compared for Po.", "limits": "There is no silicon channel, gate metal or fixed charge, and the layer was put at the interface by hand. The potentials have no explicit long-range electrostatics. PET-MAD's energies favour large dipoles more than r²SCAN's do, so it probably exaggerates differences between layers. The slab's free faces can set its gap. The melt's height is fixed by an assumed volume for each oxide, which the added thickness mostly repeats.", "note": "This is one small glass. Its step scatters from glass to glass by 0.6 to 1.2 V, depending on the layer, so only the mean of many is a prediction. A state's shares are as the DFT code divides it among the atoms, and another division would give other shares.", "zero_of_the_shifts": "The blank only adds HfO₂ to HfO₂, which should shift nothing, yet its vacuum step lies 0.26 ± 0.05 V from that of the stack with no layer, for an unknown cause. So the zero of these shifts is unsure by about that much, and those from the blank were mostly more negative than the measured ones.", "threshold_shift_of_all_cells_V": {"mean": -0.716, "standard_error": 0.068, "cells": 125, "mean_from_the_stack_with_no_layer": -0.455}, "r2SCAN": {"vacuum_step_hafnia_less_silica_eV": -1.086, "slab_gap_eV": 3.148, "highest_filled_state_shares": {"O": 0.95, "Si": 0.0, "Hf": 0.05, "In": 0.0, "Po": 0.0}, "lowest_empty_state_shares": {"O": 0.44, "Si": 0.01, "Hf": 0.03, "In": 0.0, "Po": 0.52}, "threshold_shift_V": -0.574, "largest_force_left_eV_per_angstrom": 0.552, "dopants": {"In": {"effective_coordination_number": 6.03, "oxygen_bond_angstrom": 2.176, "share_of_its_oxygens_on_Si": 0.08, "share_of_its_oxygens_on_Hf": 0.92}, "Po": {"effective_coordination_number": 3.75, "oxygen_bond_angstrom": 2.078, "share_of_its_oxygens_on_Si": 0.45, "share_of_its_oxygens_on_Hf": 0.45}}, "Si_O_Si_bridges": 41, "oxygens_on_one_Si": 14, "O_O_bonds": 0}, "structure_from_the_learned_potentials": {"cell_angstrom": [10.5, 10.5, 29.0], "elements": "O O O O O O Si O O O O Si O Si O O O O O O Si Si O O O Si O O Si Si O O Si O O O Si Si O O O Si O Si O Si O O O O O Si Si Si O O Si Si O Si O Si O Si O O O Si O O O Si O Hf Hf O O Hf O Hf Hf O O Hf O O Hf O O O O O Hf Hf Hf O O O O O O Hf O Hf O O O Hf O Hf O Hf Hf Hf O O Hf O O O O O O Hf O O O O O O O O Hf O O O Hf Hf O O Hf Hf O O O O O O O O In O Po Po Po Po O Po Po O O O O O O In O", "tags": "01110010100100101010101110010100001011001011010001100111001001001101110112221122112222222111111122212222122211122111112121111222112112212122211111111111111111111111111", "positions_angstrom": [[5.513, 0.102, 5.339], [0.321, 0.028, 12.231], [2.514, 4.21, 15.957], [6.143, 7.151, 10.318], [1.048, 9.253, 6.102], [4.401, 6.578, 8.227], [4.375, 3.43, 9.531], [0.268, 1.223, 5.297], [5.894, 0.667, 12.521], [9.171, 1.807, 7.284], [7.974, 6.078, 5.169], [4.664, 1.1, 13.466], [6.774, 4.021, 6.148], [9.333, 6.546, 7.911], [9.432, 8.819, 10.743], [2.059, 8.61, 8.416], [9.824, 0.694, 9.737], [5.366, 3.629, 8.229], [9.585, 6.615, 9.476], [2.837, 3.448, 8.789], [5.123, 7.675, 9.173], [8.251, 4.642, 5.948], [0.866, 4.841, 13.35], [0.078, 7.663, 16.805], [7.282, 3.113, 14.222], [6.03, 10.327, 8.353], [4.247, 4.987, 6.185], [6.364, 10.479, 9.914], [10.263, 1.562, 8.436], [2.411, 8.77, 9.946], [8.074, 7.434, 7.356], [4.642, 2.486, 5.93], [9.298, 1.867, 5.664], [9.106, 3.44, 5.226], [1.836, 2.293, 10.969], [2.879, 0.58, 5.838], [6.854, 0.814, 11.214], [10.47, 4.907, 11.995], [4.71, 0.629, 7.812], [7.489, 8.835, 5.242], [3.315, 0.774, 12.55], [4.408, 0.924, 6.222], [2.464, 10.329, 10.31], [3.019, 1.184, 10.981], [7.22, 0.104, 7.299], [3.679, 0.303, 16.251], [5.75, 8.758, 8.116], [9.016, 5.047, 7.337], [2.831, 7.26, 6.282], [4.284, 1.896, 10.247], [1.33, 7.853, 10.728], [1.318, 0.357, 6.218], [1.547, 7.996, 7.008], [1.517, 3.414, 9.81], [6.802, 5.905, 12.813], [0.987, 4.665, 10.719], [7.268, 7.373, 5.923], [4.265, 6.544, 6.605], [8.253, 0.285, 11.826], [5.257, 3.793, 6.617], [1.049, 0.831, 7.755], [6.862, 3.797, 15.682], [5.643, 7.14, 5.963], [7.098, 10.354, 5.687], [4.752, 4.434, 10.742], [0.426, 9.555, 18.336], [0.276, 7.023, 7.291], [9.642, 10.37, 11.131], [3.928, 8.233, 10.187], [0.241, 3.016, 8.927], [8.124, 0.929, 5.025], [10.236, 7.446, 10.706], [2.98, 1.725, 16.331], [0.429, 1.906, 23.544], [0.43, 7.161, 23.542], [5.682, 3.059, 23.965], [9.382, 1.752, 19.791], [7.511, 6.026, 19.856], [9.184, 8.31, 23.967], [9.181, 9.746, 22.438], [1.432, 2.72, 17.188], [7.313, 4.803, 18.349], [2.175, 8.308, 23.968], [7.429, 7.162, 23.547], [7.429, 0.657, 21.958], [3.929, 0.656, 21.955], [2.18, 4.495, 22.445], [5.68, 8.31, 23.975], [9.18, 5.868, 23.916], [5.115, 7.528, 16.207], [5.562, 4.892, 20.309], [2.27, 4.834, 20.34], [6.902, 7.157, 14.959], [1.941, 8.293, 17.682], [7.6, 0.575, 19.857], [9.179, 9.814, 20.366], [7.433, 3.383, 22.151], [3.93, 5.908, 21.96], [0.433, 5.899, 21.963], [9.26, 6.937, 19.301], [0.431, 3.374, 22.153], [3.929, 7.159, 23.547], [5.677, 0.619, 23.912], [2.179, 9.744, 22.437], [5.64, 10.209, 20.243], [0.43, 8.623, 22.144], [2.183, 5.866, 23.917], [5.681, 4.499, 22.441], [8.368, 3.541, 16.343], [3.877, 0.563, 19.705], [3.833, 8.012, 18.596], [5.679, 9.747, 22.443], [9.184, 4.497, 22.444], [4.032, 5.819, 16.101], [2.242, 10.018, 20.353], [1.73, 7.011, 19.269], [5.562, 3.604, 18.595], [5.7, 3.168, 16.594], [2.178, 3.056, 23.973], [4.662, 2.697, 13.71], [3.93, 3.382, 22.156], [4.283, 2.404, 19.471], [4.508, 10.431, 17.638], [3.74, 6.214, 19.752], [7.005, 2.253, 18.982], [9.179, 0.616, 23.911], [3.931, 8.63, 22.158], [0.429, 0.649, 21.959], [5.728, 8.049, 13.512], [6.18, 7.401, 19.368], [7.429, 5.909, 21.963], [0.946, 7.882, 13.92], [5.773, 8.614, 17.863], [9.18, 3.058, 23.97], [5.678, 5.868, 23.915], [7.442, 9.881, 18.269], [7.43, 1.913, 23.54], [0.426, 0.443, 19.783], [7.429, 8.63, 22.156], [2.178, 0.614, 23.909], [3.929, 1.909, 23.541], [0.417, 5.583, 19.755], [1.804, 1.595, 18.809], [9.146, 4.62, 20.363], [7.102, 2.318, 10.713], [2.505, 9.657, 16.157], [10.047, 1.747, 17.219], [0.38, 4.266, 18.189], [3.811, 5.386, 14.055], [10.08, 10.239, 15.097], [8.881, 3.311, 18.493], [6.302, 5.323, 15.499], [9.346, 1.794, 15.311], [2.677, 3.669, 13.974], [5.076, 6.718, 12.11], [0.245, 6.416, 15.209], [7.463, 8.012, 16.685], [7.056, 3.819, 12.225], [1.226, 9.872, 14.04], [9.975, 6.448, 11.931], [8.825, 6.728, 14.657], [9.156, 3.928, 12.067], [0.684, 2.566, 15.098], [4.161, 5.189, 18.064], [4.568, 0.249, 14.858], [9.079, 8.57, 17.978], [2.402, 6.878, 16.303]]}, "structure_after_r2SCAN": {"cell_angstrom": [10.5, 10.5, 29.0], "elements": "O O O O O O Si O O O O Si O Si O O O O O O Si Si O O O Si O O Si Si O O Si O O O Si Si O O O Si O Si O Si O O O O O Si Si Si O O Si Si O Si O Si O Si O O O Si O O O Si O Hf Hf O O Hf O Hf Hf O O Hf O O Hf O O O O O Hf Hf Hf O O O O O O Hf O Hf O O O Hf O Hf O Hf Hf Hf O O Hf O O O O O O Hf O O O O O O O O Hf O O O Hf Hf O O Hf Hf O O O O O O O O In O Po Po Po Po O Po Po O O O O O O In O", "tags": "01110010100100101010101110010100001011001011010001100111001001001101110112221122112222222111111122212222122211122111112121111222112112212122211111111111111111111111111", "positions_angstrom": [[5.513, 0.102, 5.339], [0.338, 0.141, 12.12], [2.537, 4.341, 15.755], [6.118, 7.102, 10.281], [1.048, 9.253, 6.102], [4.401, 6.578, 8.227], [4.372, 3.45, 9.527], [0.268, 1.223, 5.297], [5.869, 0.582, 12.476], [9.171, 1.807, 7.284], [7.974, 6.078, 5.169], [4.672, 1.132, 13.381], [6.774, 4.021, 6.148], [9.333, 6.546, 7.911], [9.352, 8.847, 10.846], [2.059, 8.61, 8.416], [9.761, 0.657, 9.67], [5.366, 3.629, 8.229], [9.548, 6.676, 9.477], [2.837, 3.448, 8.789], [5.122, 7.675, 9.165], [8.251, 4.642, 5.948], [1.182, 5.09, 13.205], [0.014, 7.834, 16.562], [7.217, 3.489, 13.656], [6.03, 10.327, 8.353], [4.247, 4.987, 6.185], [6.421, 10.578, 9.888], [10.263, 1.562, 8.436], [2.402, 8.813, 9.933], [8.074, 7.434, 7.356], [4.642, 2.486, 5.93], [9.298, 1.867, 5.664], [9.106, 3.44, 5.226], [1.829, 2.352, 10.962], [2.879, 0.58, 5.838], [6.823, 0.9, 11.23], [10.719, 4.978, 11.931], [4.71, 0.629, 7.812], [7.489, 8.835, 5.242], [3.291, 0.816, 12.51], [4.408, 0.924, 6.222], [2.448, 10.374, 10.27], [2.997, 1.222, 10.95], [7.22, 0.104, 7.299], [3.626, 0.424, 16.035], [5.75, 8.758, 8.116], [9.016, 5.047, 7.337], [2.831, 7.26, 6.282], [4.272, 1.918, 10.232], [1.289, 7.941, 10.729], [1.318, 0.357, 6.218], [1.547, 7.996, 7.008], [1.534, 3.445, 9.771], [6.644, 5.909, 12.745], [1.137, 4.791, 10.585], [7.268, 7.373, 5.923], [4.265, 6.544, 6.605], [8.267, 0.456, 11.809], [5.257, 3.793, 6.617], [1.049, 0.831, 7.755], [6.839, 4.012, 15.226], [5.643, 7.14, 5.963], [7.098, 10.354, 5.687], [4.718, 4.48, 10.705], [0.396, 9.754, 18.006], [0.276, 7.023, 7.291], [9.61, 10.423, 11.111], [3.921, 8.276, 10.162], [0.216, 3.015, 8.966], [8.124, 0.929, 5.025], [10.201, 7.505, 10.713], [2.877, 1.827, 15.924], [0.394, 2.063, 23.183], [0.395, 7.318, 23.181], [5.647, 3.216, 23.604], [9.359, 1.941, 19.396], [7.485, 6.166, 19.504], [9.148, 8.468, 23.606], [9.145, 9.903, 22.077], [1.388, 2.897, 16.873], [7.311, 4.982, 17.95], [2.139, 8.466, 23.607], [7.394, 7.319, 23.186], [7.394, 0.814, 21.596], [3.894, 0.814, 21.594], [2.145, 4.652, 22.084], [5.645, 8.467, 23.613], [9.145, 6.025, 23.554], [5.049, 7.755, 15.938], [5.55, 5.051, 19.925], [2.223, 4.948, 19.967], [6.854, 7.351, 14.722], [1.883, 8.438, 17.465], [7.559, 0.787, 19.508], [9.135, 9.992, 19.979], [7.398, 3.54, 21.79], [3.894, 6.065, 21.599], [0.398, 6.057, 21.601], [9.243, 7.09, 18.985], [0.396, 3.531, 21.792], [3.894, 7.316, 23.185], [5.642, 0.776, 23.551], [2.143, 9.901, 22.076], [5.608, 10.376, 19.886], [0.394, 8.781, 21.783], [2.147, 6.024, 23.556], [5.646, 4.656, 22.08], [8.367, 3.737, 15.826], [3.842, 0.78, 19.418], [3.815, 8.116, 18.319], [5.644, 9.904, 22.082], [9.148, 4.654, 22.083], [3.988, 6.062, 15.845], [2.209, 10.181, 19.976], [1.692, 7.178, 19.035], [5.56, 3.774, 18.164], [5.766, 3.25, 16.161], [2.142, 3.213, 23.612], [4.67, 2.707, 13.629], [3.895, 3.539, 21.795], [4.28, 2.602, 19.06], [4.426, 10.614, 17.424], [3.692, 6.319, 19.447], [7.001, 2.448, 18.6], [9.143, 0.773, 23.55], [3.895, 8.787, 21.796], [0.394, 0.807, 21.598], [5.594, 8.134, 13.268], [6.258, 7.626, 19.061], [7.393, 6.066, 21.602], [0.839, 8.014, 13.734], [5.745, 8.82, 17.607], [9.145, 3.215, 23.609], [5.643, 6.025, 23.554], [7.384, 10.144, 17.896], [7.395, 2.07, 23.179], [0.391, 0.633, 19.455], [7.394, 8.788, 21.795], [2.143, 0.771, 23.548], [3.894, 2.066, 23.18], [0.36, 5.737, 19.424], [1.767, 1.804, 18.477], [9.112, 4.757, 19.995], [6.924, 2.454, 10.852], [2.467, 9.772, 15.95], [9.988, 1.962, 16.812], [0.328, 4.478, 17.779], [3.898, 5.467, 13.854], [10.035, 10.419, 14.904], [8.846, 3.49, 18.071], [6.268, 5.538, 15.318], [9.363, 1.979, 14.893], [2.768, 3.71, 13.847], [4.93, 6.681, 12.036], [0.138, 6.56, 15.012], [7.418, 8.197, 16.438], [7.475, 4.231, 11.777], [1.2, 9.971, 13.933], [9.979, 6.422, 11.877], [8.769, 6.904, 14.396], [9.548, 3.858, 12.106], [0.688, 2.722, 14.702], [4.164, 5.347, 17.732], [4.622, 0.264, 14.752], [9.019, 8.788, 17.746], [2.3, 7.021, 16.04]]}, "run_times": ["melt and quench of 2 cells with the learned potential PET-MAD, 64 runs (167 atoms): 2,156 to 4,934 s each on 4 vCPUs (AMD EPYC, Intel Xeon).", "r²SCAN relaxation, 125 runs (167 atoms): 555 to 2,486 s each on 16 vCPUs (AMD EPYC, Intel Xeon).", "HSE06 single point, 4 runs (167 atoms): 668 to 1,699 s each on 16 vCPUs (AMD EPYC, Intel Xeon)."]}